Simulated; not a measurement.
{"formula": "SrAu5Ga", "space_group": "I-4m2", "property": "band gap", "method": {"name": "HSE06, without phonons or spin–orbit coupling", "program": "dft", "known_error": "In our tests HSE06 closed several narrow gaps, of up to 0.3 eV, and an optical one of 0.75 eV. A zero can also be false where the real crystal has a lower symmetry."}, "structure": {"cell": {"a": 7.218, "c": 5.325}, "sites": [["Sr", "2a", 0, 0, 0], ["Au", "2c", 0, 0.5, 0.25], ["Au", "8g", 0.3056, 0.3056, 0], ["Ga", "2d", 0, 0.5, 0.75]], "relaxed_in": "r²SCAN", "starting_structure": "a guess, made by putting other elements into another crystal's structure, and relaxing or resizing it with learned potentials"}, "values": {"band_gap_eV": 0.0, "band_gap_with_spin_orbit_eV": null}, "ground_state": {"method": "r²SCAN", "program": "dft", "energy_above_hull_meV_per_atom": 27, "band_gap_eV": 0.0, "band_gap_with_spin_orbit_eV": 0.0, "magnetic_order": "none"}, "notes_on_the_results": {"notes": ["HSE06 with spin–orbit coupling wasn't run, since so plain a metal would have no gap with it either."]}, "run_times": {"this_property": ["HSE06 single point with band energies (7 atoms, 5×5×5 k-mesh, bands at 6 k-points): 26 s on 16 vCPUs (AMD EPYC)."]}}